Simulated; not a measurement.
{"series": "Guests making the same hops into vacancies of amorphous Ni₆₀Nb₄₀, in which only the guest changes", "guest": "Mo", "host": "amorphous Ni₆₀Nb₄₀", "what": "One Mo atom on a site of Nb or Ni, hopping into a vacancy of that site's element beside it. A real glass needn't diffuse by vacancies, which can close up, above all when it's warm.", "method": "Plane-wave PAW DFT in our DFT code, in neutral cells at the host's own lattice, with a Gaussian smearing of 0.1 eV and no vibrational terms. r²SCAN relaxed the atoms to about 0.025 eV/Å, and ran climbing-image elastic bands to 0.06, at the one k-point (¼, ¼, ¼) and without the program's default test that a top has only one unstable direction. Its energies are single points with a search for lower electronic states, on a shifted 2×2×2 mesh, with a smooth cutoff centred on 510 eV, and are extrapolated to no smearing. PBEsol and RPBE have the same structures, scaled to the host's volume in that functional, with no relaxation or search of their own, so a very low barrier can come out negative. They start from r²SCAN's state, or for a foreign guest from V to Ni afresh, with a moment on it.", "search": "The learned potential PET-MAD-S 1.6 tried 96 random vacancies, each with up to three of its nearest like atoms. 64 stayed open at both ends of a hop with a barrier, and each took its easiest such hop. r²SCAN ran 12 of them for the host's own atom, and these are among those that it confirmed. So they aren't a fair sample of all its sites, and probably favour that atom over a guest. A guest starts from that atom's band. The potential also relaxed three bowed paths for it, and r²SCAN ran the lowest that went another way, if that was about as low. Other neighbours' hops, and the vacancy's way back round the guest, weren't tried.", "definitions": "The substitution energy is that of exchanging a host atom for the guest, with both elements as reservoirs. It and the binding count from any lower state to which the host relaxed once its atom was put back (host_settled_by_eV). A vacancy's formation energy is against its own element too. The binding is positive where the guest makes the vacancy cheaper to form. The barrier is the path's top over its start. The activation over the host's own atom is the guest's barrier, less that atom's on the same hop and less the binding. An element's reference is its crystal, relaxed in each functional: body-centred cubic Mo; body-centred cubic Nb; face-centred cubic Ni (μB an atom: 0.7 in r²SCAN, 0.6 in PBEsol, 0.7 in RPBE). A rate is (kT/h) exp(−barrier/kT), with that prefactor assumed, for a guest that is already at the start. It ignores the hop back, and so is no rate of diffusion. Neighbours lie within 0.45 Å of the sum of the two covalent radii. Charges and volumes are Bader's, and are null where the program warned of unstable basins at or beside the guest, and for Be, whose charges proved erratic. Moments are Hirshfeld's, and in a host that is otherwise no magnet a small one on the cell alone may be an artefact. atoms_near lists those within 3.6 Å of the guest, by their x, y and z from it in Å. band is at the one k-point, and gives each image's distance of the guest from its start in Å, and its energy in eV. Of the other bands, an unfinished one was usually stopped as too high, so its top is no saddle, and one to no well ends under 0.05 eV below its top. band's_warnings are the program's own codes. estimated_change_at_a_relaxed_volume_eV comes from the pressures and the bulk modulus, and isn't included in any value.", "lab_check": "This missed its check. In 14 cases in glasses of metals alone, changes between guests in the main method's mean activation over the host's own atom were set against those in measured activation energies of diffusion (Hahn et al., 1987; Dörner and Mehrer, 1991; Sharma et al., 1994; Faupel et al., 2003). They were off by a mean of 0.28 eV, or 99% of their measured size, and 3 of the 6 over 0.3 eV had the right sign. No barrier, binding, substitution energy or vacancy's energy was checked by itself.", "known_errors": "Sites differ, and one guest's barriers in one host scatter by a median 60% of their mean. A missed path leaves a barrier too high. Twice as many bowed paths from another seed moved 48 barriers by a mean of 0.000 eV (0.0% of their mean size). Going from the one k-point to the mesh moved 1309 barriers of voids and vacancies by a mean of 0.05 eV (5% of their mean size), and a 3×3×3 mesh then moved 16 voids' barriers by a mean of 0.02 eV (1% of their mean size). VASP's r²SCAN, on the same structures, differed from 23 barriers by a mean of 0.005 eV (0.5% of their mean size). The test of a top's order left 13 voids' barriers unchanged, 12 of them in metallic glasses. Three more, in trial cells of nitrides, gave no comparison, as the repeat found a lower start. No larger cell was tried.", "the_host": {"cells": "3 periodic cells with no surface, chosen from four or five for a low energy and no strong Bragg peak, though so small a cell can be partly ordered or demixed. Learned potentials quenched them from the melt (NEP89, under 1 GPa, at about 1, 2 and 6 K/ps). The learned PET-MAD-S 1.6 annealed each briefly and kept whichever of 580 or more local disturbances, swaps of unlike atoms among them, lowered it, and r²SCAN relaxed it to about zero stress. Such a glass can still settle further, and a deposited film can be more porous, less pure or crystalline.", "atoms_in_a_cell": {"Nb": 40, "Ni": 60}, "in_r²SCAN_without_spin": {"density_g_cm3": 8.9, "one_cell's_rough_bulk_modulus_GPa": 210, "states_at_the_Fermi_level_per_eV_and_atom": 0.9, "mean_Bader_charges_e": {"Nb": 0.94, "Ni": -0.62}}}, "over_the_hops": {"on_Nb_sites": {"substitution_energy_eV": {"count": 2, "mean": {"r²SCAN": 0.48, "PBEsol": 0.45, "RPBE": 0.47}, "r²SCAN's_range": [0.35, 0.61], "r²SCAN's_standard_error": 0.13, "methods'_agreement_beyond_0.05_eV": {"on_each_member's_sign": {"agree": 2, "disagree": 0}, "on_each_pair's_order": {"agree": 1, "disagree": 0}}}, "binding_to_the_vacancy_eV": {"count": 2, "mean": {"r²SCAN": -0.16, "PBEsol": -0.17, "RPBE": -0.15}, "r²SCAN's_range": [-0.18, -0.14], "r²SCAN's_standard_error": 0.02, "methods'_agreement_beyond_0.05_eV": {"on_each_member's_sign": {"agree": 2, "disagree": 0}, "on_each_pair's_order": {"agree": 0, "disagree": 0, "too_close_to_tell": 1}}}, "barrier_eV": {"count": 2, "mean": {"r²SCAN": 1.19, "PBEsol": 1.22, "RPBE": 1.19}, "r²SCAN's_range": [1.04, 1.33], "r²SCAN's_standard_error": 0.14, "methods'_agreement_beyond_0.05_eV": {"on_each_member's_sign": {"agree": 2, "disagree": 0}, "on_each_pair's_order": {"agree": 1, "disagree": 0}}}, "activation_over_the_host's_own_atom_eV": {"count": 2, "mean": {"r²SCAN": 0.55, "PBEsol": 0.52, "RPBE": 0.49}, "r²SCAN's_range": [0.41, 0.68], "r²SCAN's_standard_error": 0.14, "methods'_agreement_beyond_0.05_eV": {"on_each_member's_sign": {"agree": 2, "disagree": 0}, "on_each_pair's_order": {"agree": 1, "disagree": 0}}}}, "on_Ni_sites": {"substitution_energy_eV": {"count": 2, "mean": {"r²SCAN": 1.09, "PBEsol": 1.1, "RPBE": 1.04}, "r²SCAN's_range": [1.07, 1.12], "r²SCAN's_standard_error": 0.02, "methods'_agreement_beyond_0.05_eV": {"on_each_member's_sign": {"agree": 2, "disagree": 0}, "on_each_pair's_order": {"agree": 0, "disagree": 0, "too_close_to_tell": 1}}}, "binding_to_the_vacancy_eV": {"count": 1, "mean": {"r²SCAN": -0.1, "PBEsol": -0.1, "RPBE": -0.01}, "methods'_agreement_beyond_0.05_eV": {"on_each_member's_sign": {"agree": 0, "disagree": 0, "too_close_to_tell": 1}}}, "barrier_eV": {"count": 1, "mean": {"r²SCAN": 0.1, "PBEsol": 0.04, "RPBE": 0.07}, "methods'_agreement_beyond_0.05_eV": {"on_each_member's_sign": {"agree": 0, "disagree": 0, "too_close_to_tell": 1}}}, "activation_over_the_host's_own_atom_eV": {"count": 1, "mean": {"r²SCAN": -0.09, "PBEsol": -0.11, "RPBE": -0.09}, "methods'_agreement_beyond_0.05_eV": {"on_each_member's_sign": {"agree": 1, "disagree": 0}}}}}, "hops": [{"hop": 1, "cell": 1, "between_sites_of": "Nb", "barrier_eV": {"r²SCAN": 1.33, "PBEsol": 1.33, "RPBE": 1.33}, "end_over_start_eV": {"r²SCAN": -1.75, "PBEsol": -1.73, "RPBE": -1.43}, "substitution_energy_eV": {"r²SCAN": 0.35, "PBEsol": 0.33, "RPBE": 0.34}, "binding_to_the_vacancy_eV": {"r²SCAN": -0.18, "PBEsol": -0.2, "RPBE": -0.18}, "activation_over_the_host's_own_atom_eV": {"r²SCAN": 0.68, "PBEsol": 0.64, "RPBE": 0.59}, "barrier_of_the_host's_own_atom_eV": {"r²SCAN": 0.83, "PBEsol": 0.89, "RPBE": 0.91}, "vacancy's_formation_energy_with_no_guest_eV": {"r²SCAN": 2.83, "PBEsol": 2.92, "RPBE": 2.54}, "log10_of_the_hop's_rate_per_s": {"100 °C": {"r²SCAN": -5.1, "PBEsol": -5.0, "RPBE": -5.1, "spread": 0.1}, "400 °C": {"r²SCAN": 3.2, "PBEsol": 3.2, "RPBE": 3.2, "spread": 0.0}}, "in_r²SCAN": {"with_no_vacancy": {"distance_from_the_site_Å": 0.1, "neighbours": {"Nb": {"count": 8, "shortest_Å": 2.75, "mean_Å": 2.96}, "Ni": {"count": 7, "shortest_Å": 2.74, "mean_Å": 2.88}}, "charge_e": -0.08, "volume_Å³": 17.5, "moment_μB": 0.0}, "at_the_start": {"neighbours": {"Nb": {"count": 7, "shortest_Å": 2.7, "mean_Å": 2.96}, "Ni": {"count": 8, "shortest_Å": 2.67, "mean_Å": 2.89}}, "charge_e": 0.05, "volume_Å³": 17.6, "moment_μB": 0.0, "atoms_near": "Ni 2.16 -0.57 1.47; Nb 0.48 0.87 -2.51; Nb -0.20 -2.03 1.78; Ni -1.86 1.63 -1.22; Ni 1.44 -2.40 -0.13; Ni -1.59 -0.61 -2.28; Nb -2.82 -0.48 0.06; Ni 0.55 -1.74 -2.26; Ni 2.31 1.64 -0.65; Nb -1.68 2.01 1.38; Nb 1.52 2.02 1.68; Ni 0.39 0.31 3.02; Nb -1.23 -2.75 -0.81; Ni -1.84 -0.25 2.58; Nb -0.08 3.32 -0.29"}, "at_the_top": {"neighbours": {"Nb": {"count": 5, "shortest_Å": 2.63, "mean_Å": 3.16}, "Ni": {"count": 4, "shortest_Å": 2.49, "mean_Å": 2.55}}, "charge_e": 0.27, "volume_Å³": 19.2, "moment_μB": 0.0, "atoms_near": "Ni 0.85 -0.79 2.20; Ni 1.22 2.17 -0.41; Ni 0.16 -2.54 0.44; Ni -0.72 -1.77 -1.78; Nb -0.97 0.94 -2.26; Nb 0.28 1.86 2.13; Ni 2.53 -1.85 0.82; Ni 1.51 -2.49 -1.54; Ni 1.62 1.27 -2.67; Nb -1.49 -1.98 2.30; Nb -1.41 3.13 0.19; Nb 3.16 0.59 1.39; Ni -2.94 -0.65 -1.98"}, "moving_most_across_the_top": "the guest", "at_the_end": {"neighbours": {"Nb": {"count": 4, "shortest_Å": 2.63, "mean_Å": 3.01}, "Ni": {"count": 9, "shortest_Å": 2.54, "mean_Å": 2.67}}, "charge_e": 0.36, "volume_Å³": 15.7, "moment_μB": 0.0}, "jump_Å": 3.0, "neighbours_left_behind": 10, "other_atoms_that_moved_over_1_Å": ["Nb 2.1", "Ni 1.5"], "band": [[0.0, 0.0], [0.2, 0.13], [0.4, 0.4], [1.4, 1.22], [2.5, 0.14], [2.7, -0.08], [2.9, -0.27], [3.1, -0.38], [3.2, -1.15], [3.0, -1.8]], "moved_with_spin": false, "rise_in_the_cell's_pressure_from_start_to_top_GPa": 0.17, "estimated_change_at_a_relaxed_volume_eV": {"barrier": 0.01}}, "notes_on_the_results": {"doubts": ["At the end, a host atom lies over 1 Å from its place in the hop of the host's own atom."]}}, {"hop": 2, "cell": 1, "between_sites_of": "Nb", "barrier_eV": {"r²SCAN": 1.04, "PBEsol": 1.12, "RPBE": 1.04}, "end_over_start_eV": {"r²SCAN": -0.06, "PBEsol": -0.01, "RPBE": -0.06}, "substitution_energy_eV": {"r²SCAN": 0.61, "PBEsol": 0.58, "RPBE": 0.59}, "binding_to_the_vacancy_eV": {"r²SCAN": -0.14, "PBEsol": -0.13, "RPBE": -0.12}, "activation_over_the_host's_own_atom_eV": {"r²SCAN": 0.41, "PBEsol": 0.41, "RPBE": 0.38}, "barrier_of_the_host's_own_atom_eV": {"r²SCAN": 0.77, "PBEsol": 0.83, "RPBE": 0.78}, "vacancy's_formation_energy_with_no_guest_eV": {"r²SCAN": 2.2, "PBEsol": 2.27, "RPBE": 2.02}, "log10_of_the_hop's_rate_per_s": {"100 °C": {"r²SCAN": -1.2, "PBEsol": -2.2, "RPBE": -1.1, "spread": 1.1}, "400 °C": {"r²SCAN": 5.3, "PBEsol": 4.8, "RPBE": 5.4, "spread": 0.6}}, "in_r²SCAN": {"with_no_vacancy": {"distance_from_the_site_Å": 0.1, "neighbours": {"Nb": {"count": 5, "shortest_Å": 2.63, "mean_Å": 2.94}, "Ni": {"count": 11, "shortest_Å": 2.49, "mean_Å": 2.82}}, "charge_e": 0.32, "volume_Å³": 15.6, "moment_μB": 0.0}, "at_the_start": {"neighbours": {"Nb": {"count": 4, "shortest_Å": 2.58, "mean_Å": 2.99}, "Ni": {"count": 11, "shortest_Å": 2.48, "mean_Å": 2.77}}, "charge_e": 0.45, "volume_Å³": 15.5, "moment_μB": 0.0, "atoms_near": "Ni 0.31 -2.02 -1.40; Ni 1.73 0.19 -1.85; Nb -2.54 0.06 0.47; Ni -0.76 -0.54 2.44; Ni 1.57 -0.31 2.09; Ni -1.35 -2.23 0.84; Ni -1.33 2.42 -0.20; Ni 1.10 2.59 -0.05; Ni 2.21 -1.77 -0.11; Nb -0.32 2.02 2.03; Ni -2.01 -1.48 -1.55; Ni -0.33 -0.18 -2.95; Nb 3.02 0.60 0.32; Ni -2.15 1.05 -2.03; Nb 0.32 2.35 -2.44"}, "at_the_top": {"neighbours": {"Nb": {"count": 4, "shortest_Å": 2.83, "mean_Å": 3.23}, "Ni": {"count": 9, "shortest_Å": 2.36, "mean_Å": 2.72}}, "charge_e": 0.56, "volume_Å³": 16.7, "moment_μB": 0.0, "atoms_near": "Ni 0.21 -0.59 -2.27; Ni 2.16 -0.52 -0.86; Ni -0.96 0.65 2.09; Ni -1.97 -1.17 0.79; Ni 1.40 1.17 1.69; Nb -2.49 1.33 -0.13; Ni -2.14 -0.07 -2.12; Ni 0.83 -2.82 -0.80; Ni 1.43 1.55 -2.36; Nb -1.52 -2.46 -1.36; Ni -0.45 -2.91 1.30; Nb 2.81 1.92 -0.27; Nb -0.44 3.17 1.34"}, "moving_most_across_the_top": "the guest", "at_the_end": {"neighbours": {"Nb": {"count": 4, "shortest_Å": 2.8, "mean_Å": 3.06}, "Ni": {"count": 9, "shortest_Å": 2.42, "mean_Å": 2.62}}, "charge_e": 0.45, "volume_Å³": 15.2, "moment_μB": 0.0}, "jump_Å": 2.8, "neighbours_left_behind": 10, "other_atoms_that_moved_over_1_Å": [], "band": [[0.0, 0.0], [0.1, 0.11], [0.8, 0.73], [1.5, 1.05], [2.1, 0.67], [2.6, 0.17], [2.8, -0.08]], "moved_with_spin": false, "rise_in_the_cell's_pressure_from_start_to_top_GPa": 0.65, "estimated_change_at_a_relaxed_volume_eV": {"barrier": 0.05}}}, {"hop": 3, "cell": 2, "between_sites_of": "Ni", "no_barrier": "From both sites the guest relaxed to within 1 Å of one place, so it makes no hop between them.", "no_binding": "The guest's places with and without the vacancy are 2.4 Å apart, so the difference between two sites would count as binding.", "doubts": ["At the start, the guest lies over 1 Å from its place in the hop of the host's own atom."], "substitution_energy_eV": {"r²SCAN": 1.12, "PBEsol": 1.14, "RPBE": 1.03}, "barrier_of_the_host's_own_atom_eV": {"r²SCAN": 0.36, "PBEsol": 0.36, "RPBE": 0.3}, "vacancy's_formation_energy_with_no_guest_eV": {"r²SCAN": 2.02, "PBEsol": 2.16, "RPBE": 1.91}, "in_r²SCAN": {"with_no_vacancy": {"distance_from_the_site_Å": 0.1, "neighbours": {"Nb": {"count": 6, "shortest_Å": 2.47, "mean_Å": 2.81}, "Ni": {"count": 6, "shortest_Å": 2.47, "mean_Å": 2.65}}, "charge_e": -0.15, "volume_Å³": 16.2, "moment_μB": 0.0}, "at_the_start": {"neighbours": {"Nb": {"count": 6, "shortest_Å": 2.72, "mean_Å": 2.93}, "Ni": {"count": 7, "shortest_Å": 2.46, "mean_Å": 2.57}}, "charge_e": 0.06, "volume_Å³": 15.3, "moment_μB": 0.0, "atoms_near": "Ni 2.29 0.36 0.82; Ni -1.51 1.90 -0.49; Ni 0.35 2.33 0.96; Ni -0.35 -1.81 -1.78; Ni -0.75 -2.44 0.54; Ni 0.76 -1.20 2.23; Ni 1.13 2.05 -1.28; Nb -2.59 -0.72 -0.46; Nb -1.67 0.43 2.15; Nb 2.07 -0.33 -1.96; Nb 1.82 -2.25 0.02; Nb -0.63 0.78 -2.73; Nb 0.62 1.16 3.15"}}}, {"hop": 4, "cell": 3, "between_sites_of": "Ni", "barrier_eV": {"r²SCAN": 0.1, "PBEsol": 0.04, "RPBE": 0.07}, "end_over_start_eV": {"r²SCAN": -0.83, "PBEsol": -0.85, "RPBE": -0.72}, "substitution_energy_eV": {"r²SCAN": 1.07, "PBEsol": 1.07, "RPBE": 1.06}, "binding_to_the_vacancy_eV": {"r²SCAN": -0.1, "PBEsol": -0.1, "RPBE": -0.01}, "activation_over_the_host's_own_atom_eV": {"r²SCAN": -0.09, "PBEsol": -0.11, "RPBE": -0.09}, "barrier_of_the_host's_own_atom_eV": {"r²SCAN": 0.3, "PBEsol": 0.25, "RPBE": 0.17}, "vacancy's_formation_energy_with_no_guest_eV": {"r²SCAN": 1.45, "PBEsol": 1.59, "RPBE": 1.39}, "log10_of_the_hop's_rate_per_s": {"100 °C": {"r²SCAN": 11.5, "PBEsol": 12.3, "RPBE": 11.9, "spread": 0.8}, "400 °C": {"r²SCAN": 12.4, "PBEsol": 12.8, "RPBE": 12.6, "spread": 0.4}}, "in_r²SCAN": {"with_no_vacancy": {"distance_from_the_site_Å": 0.3, "neighbours": {"Nb": {"count": 8, "shortest_Å": 2.52, "mean_Å": 2.94}, "Ni": {"count": 5, "shortest_Å": 2.49, "mean_Å": 2.67}}, "charge_e": -0.13, "volume_Å³": 16.6, "moment_μB": 0.0}, "at_the_start": {"neighbours": {"Nb": {"count": 7, "shortest_Å": 2.56, "mean_Å": 2.82}, "Ni": {"count": 3, "shortest_Å": 2.4, "mean_Å": 2.61}}, "charge_e": -0.33, "volume_Å³": 18.0, "moment_μB": 0.0, "atoms_near": "Ni -0.64 -0.97 2.10; Nb -0.21 1.60 -1.99; Nb 0.21 1.59 2.06; Nb 0.07 -2.07 -1.60; Ni -2.21 0.01 -1.55; Ni 2.28 -0.87 -1.18; Nb 2.37 1.45 -0.20; Nb 1.92 -1.01 1.75; Nb -2.35 -1.70 0.27; Ni 0.57 3.34 0.15; Nb -0.11 -3.34 1.04; Ni -2.28 2.53 -0.84"}, "at_the_top": {"neighbours": {"Nb": {"count": 7, "shortest_Å": 2.47, "mean_Å": 2.91}, "Ni": {"count": 6, "shortest_Å": 2.41, "mean_Å": 2.84}}, "charge_e": -0.17, "volume_Å³": 17.6, "moment_μB": 0.0, "atoms_near": "Ni -0.23 -1.46 1.90; Nb 0.77 1.09 2.07; Nb 0.24 1.11 -2.24; Ni -1.84 -0.45 -1.76; Nb 2.72 1.01 -0.40; Ni -1.86 2.02 -1.06; Nb 0.40 -2.44 -1.60; Nb -2.03 -2.16 0.13; Ni -1.22 2.32 1.40; Ni 0.95 2.87 0.01; Nb 2.24 -1.46 1.51; Ni 2.54 -1.22 -1.36; Nb -2.28 0.14 2.58; Ni -3.51 -0.10 0.17"}, "moving_most_across_the_top": "the guest", "at_the_end": {"neighbours": {"Nb": {"count": 5, "shortest_Å": 2.51, "mean_Å": 2.89}, "Ni": {"count": 7, "shortest_Å": 2.45, "mean_Å": 2.72}}, "charge_e": 0.07, "volume_Å³": 16.6, "moment_μB": 0.0, "cell's_moment_μB": 1.8}, "jump_Å": 1.71, "neighbours_left_behind": 4, "other_atoms_that_moved_over_1_Å": [], "band": [[0.0, 0.0], [0.1, 0.03], [0.6, 0.12], [1.0, -0.12], [1.4, -0.58], [1.6, -0.79], [1.7, -0.86]], "moved_with_spin": false, "rise_in_the_cell's_pressure_from_start_to_top_GPa": -0.29, "estimated_change_at_a_relaxed_volume_eV": {"barrier": 0.0}}}], "run_times": ["r²SCAN relaxations and elastic bands in our DFT code, for a hop into a vacancy, 4 runs (99 atoms): 28 to 43 s each on one H200.", "searches for lower electronic states, and single points in r²SCAN, PBEsol and RPBE, in our DFT code, 11 runs (99 to 100 atoms): 40 to 155 s each on one H200.", "a search for paths on the learned potential PET-MAD-S 1.6, 4 runs (99 atoms): 271 to 1,055 s each on 4 vCPUs (AMD EPYC, Intel Xeon).", "r²SCAN relaxations and elastic bands in our DFT code, for a hop into a vacancy, 4 runs (99 atoms): 232 to 1,282 s each on 16 vCPUs (AMD EPYC, Intel Xeon).", "r²SCAN relaxations in our DFT code, of a guest on the host's site, 4 runs (100 atoms): 149 to 364 s each on 8 vCPUs (AMD EPYC).", "searches for lower electronic states, and single points in r²SCAN, PBEsol and RPBE, in our DFT code, 4 runs (100 atoms): 1,403 to 1,818 s each on 16 vCPUs (AMD EPYC, Intel Xeon).", "r²SCAN relaxation of an element's crystal in our DFT code, 3 runs (1 atoms): 7 to 9 s each on 8 vCPUs (AMD EPYC).", "PBEsol relaxation of an element's crystal in our DFT code, 3 runs (1 atoms): 7 s each on 8 vCPUs (AMD EPYC).", "RPBE relaxation of an element's crystal in our DFT code, 3 runs (1 atoms): 6 to 8 s each on 8 vCPUs (AMD EPYC)."]}